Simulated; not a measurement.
{"what": "Decomposition of Ni(CO)4 in the gas", "formula": "NiC4O4", "about": "The first step by which one uncharged molecule falls into two, in the gas, which competes with atomic layer deposition. Routes of several steps, chains of radicals, reactions between molecules and those on surfaces weren't searched, and any of them can be far faster. The molecule is a precursor, a co-reactant or a possible by-product of a cycle that deposits a conductor, and may never have been made. Formulas show which atoms are joined, and no multiple bonds.", "method": {"program": "Our DFT code, in Gaussian basis sets, with all electrons and scalar relativity (X2C), but for the values that are marked as in plane waves.", "search": "The learned potential OrbMol-v2 searched each species' shapes, conformers and spins. It also ranked the breaking of every bond outside a ring, and the usual eliminations, in which an atom or group moves through a ring of up to six to another that then leaves. It sought the saddles of up to six with low products. DFT followed the loss of each ligand from a metal, and what the potential found likeliest of the rest. Retro-ene steps, those that break two bonds of a ring, and most within one alkyl group weren't searched.", "structures": "The lowest few forms of each low spin, and the saddles, were relaxed in PBE0-D3(BJ), which also gave the harmonic vibrations. That used x2c-TZVPPall on C and H, and the energies' basis on other atoms.", "energies": "Single points on those structures, each with a search for lower electronic states, in x2c-TZVPPall (quadruple zeta from K on) with added diffuse functions, and with no counterpoise correction. Open shells are unrestricted, and so is a singlet where that lowers it. Each species has the spin that is lowest in ωB97M-V, which is the main method, and a saddle has the molecule's. ωB97M(2) is a double hybrid, which can fail badly for a partly filled d shell.", "CCSD(T)": "On restricted Hartree–Fock orbitals, in x2c-TZVPPall, plus MP2's change on going to x2c-QZVPPall with added diffuse functions. Hf to Hg instead have cc-pwCVTZ-PP and cc-pwCVQZ-PP, with core potentials. The valence is correlated, with any shells just under it. It isn't extrapolated to a complete basis.", "ωB97M-V in PySCF": "A repeat in a second code, PySCF, on the same structures, in def2-TZVPPD, which has core potentials beyond Kr and otherwise no relativity.", "plane_waves": "Four functionals that are used on metals' surfaces are shown for comparison, and enter no rate. They are PAW single points on the same structures and spins, with 10 Å or more between periodic images, and cutoffs centred on 510 or 570 eV. RPBE has no dispersion, and optB88-vdW is close kin to rev-vdW-DF2, so their agreement shows little.", "thermal_terms": "An ideal gas of rigid rotors with unscaled harmonic vibrations, in one conformer. The entropy of modes under about 100 cm⁻¹ is damped by Grimme's formula. All the methods share these terms, and the spin–orbit shift.", "charges_and_bond_orders": "Intrinsic charges come from our DFT code's own form of intrinsic atomic orbitals, and bond orders are Wiberg–Mayer indices in similar orbitals.", "rates": "A channel with a saddle has transition-state theory's rate, with no tunnelling. One without is a rough ceiling, as no path was calculated: the equilibrium constant, times the rate at which its products would rejoin at every collision of hard spheres 5 Å across. That ceiling and kT/h cap every channel. A barrier to rejoining, a change of spin or the need to line up can make the real rate lower by powers of ten. Each is then slowed to 100 Pa of N2 by Lindemann and Hinshelwood's formula, with strong collisions and harmonic states. They're forward rates alone, and an error of 10 kJ/mol changes one 8-fold at 300 °C. The shared entropies' error can be tenfold too, and isn't in the spread."}, "check_against_measurements": "On 25 measured binding enthalpies of neutral ligands (mostly CO on transition metals, and amines and ethers on group 13), ωB97M-V is off by a mean of 13 kJ/mol (12%), and misses the marks that were set beforehand. Against 5 measured rates of silanes' and aluminium alkyls' eliminations at high pressure, the rates were off by a mean factor of 18.1 in ωB97M-V, 19.8 in PBE0-D3(BJ) and 86.0 in r²SCAN-D4. As free-energy barriers, in ωB97M-V, 8 differences between them of over 0.2 eV (0.68 on average) were 29% off, and 100% had the right sign. So ωB97M-V missed our pass mark (tenfold, with differences under 50% off and 85% right in sign). No transition metal's rate was checked, nor the slowing at low pressure.", "searched": {"starts_of_the_molecule": 20, "channels_ranked_by_the_learned_potential": 3, "saddles_sought": 0, "saddles_that_it_found": 0}, "doubts": ["Some of these results are doubtful; see the notes after them."], "channels": [{"reaction": "Ni(CO)4 → Ni(CO)3 + CO", "how": "a ligand leaves the metal", "products_less_the_molecule": {"enthalpy_at_298_K_kJ_per_mol": {"ωB97M-V": 95.4, "PBE0-D3(BJ)": 111.9, "r²SCAN-D4": 137.7, "ωB97M(2)": 157.2, "CCSD(T)": 124.8, "ωB97M-V in PySCF": 88.6}, "agreement": "They agree on its sign, and span 69 kJ/mol, or 72% of ωB97M-V's.", "the_same_in_plane_waves": {"rev-vdW-DF2": 120.8, "r²SCAN+rVV10": 139.3, "optB88-vdW": 116.4, "RPBE": 96.3}, "PBE0-D3(BJ)_entropy_at_298_K_and_1_bar_J_per_mol_K": 160}, "ceiling_on_the_forward_rate_at_300_°C": {"log10_per_s_in_100_Pa_of_N2": {"ωB97M-V": 5.4, "PBE0-D3(BJ)": 4.7, "r²SCAN-D4": 3.6, "ωB97M(2)": 2.6, "CCSD(T)": 4.2}, "in_ωB97M-V": {"at_high_pressure": {"log10_per_s": 9.7, "Arrhenius_energy_kJ_per_mol": 94, "log10_of_the_prefactor_per_s": 18.2}, "log10_of_the_share_of_10_Pa_of_this_reactant_that_this_step_alone_would_split_at_equilibrium": 0.0}}}], "these_channels_together": {"conditions": "10 Pa of the vapour in 100 Pa of N2. In ωB97M-V at 300 °C the fastest is Ni(CO)4 → Ni(CO)3 + CO, which has only a ceiling. It's for single molecules, with no oligomer counted.", "fastest_of_them_at_300_°C": "the same in every method", "log10_of_the_ceiling_on_the_forward_rate_per_s": {"100 °C": {"ωB97M-V": 2.5, "PBE0-D3(BJ)": 1.1, "r²SCAN-D4": -1.5, "ωB97M(2)": -3.8, "CCSD(T)": -0.1}, "200 °C": {"ωB97M-V": 4.4, "PBE0-D3(BJ)": 3.4, "r²SCAN-D4": 1.7, "ωB97M(2)": 0.3, "CCSD(T)": 2.6}, "300 °C": {"ωB97M-V": 5.4, "PBE0-D3(BJ)": 4.7, "r²SCAN-D4": 3.6, "ωB97M(2)": 2.6, "CCSD(T)": 4.2}, "400 °C": {"ωB97M-V": 6.0, "PBE0-D3(BJ)": 5.5, "r²SCAN-D4": 4.7, "ωB97M(2)": 3.9, "CCSD(T)": 5.1}}, "spread_across_methods_in_powers_of_ten": {"100 °C": 6.3, "200 °C": 4.1, "300 °C": 2.8, "400 °C": 2.0}, "°C_at_which_the_ceiling_on_the_forward_rate_reaches_0.01_per_s": {"ωB97M-V": "under 25", "PBE0-D3(BJ)": 25, "r²SCAN-D4": 90, "ωB97M(2)": 135, "CCSD(T)": 55}, "°C_at_which_Ni(CO)4 → Ni(CO)3 + CO_alone_would_split_1%_of_10_Pa_of_its_reactant_at_equilibrium": {"ωB97M-V": 30, "PBE0-D3(BJ)": 85, "r²SCAN-D4": 165, "ωB97M(2)": 225, "CCSD(T)": 125}}, "species": [{"species": "Ni(CO)4", "spin_in_ωB97M-V": "singlet", "in_PBE0-D3(BJ)": {"ligands": [{"ligand": "CO", "count": 4, "distances_Å": {"Ni–C": [1.805]}, "summed_bond_order": 0.59, "intrinsic_charge_e": -0.17}], "centre's_charge_e": {"intrinsic": 0.69, "Bader": 0.49}, "dipole_moment_D": 0.0, "highest_filled_level_eV": -7.74, "orbital_gap_eV": 6.72, "zero_point_energy_kJ_per_mol": 84.7, "entropy_at_298_K_J_per_mol_K": 394, "atoms_Å": "Ni 0.000 0.000 0.000; C 0.368 -0.580 -1.670; O 0.599 -0.943 -2.717; C 1.080 1.388 0.407; O 1.759 2.258 0.663; C 0.275 -1.341 1.177; O 0.447 -2.183 1.915; C -1.722 0.533 0.087; O -2.803 0.868 0.142"}}, {"species": "Ni(CO)3", "spin_in_ωB97M-V": "singlet", "in_PBE0-D3(BJ)": {"ligands": [{"ligand": "CO", "count": 3, "distances_Å": {"Ni–C": [1.783]}, "summed_bond_order": 0.69, "intrinsic_charge_e": -0.16}], "centre's_charge_e": {"intrinsic": 0.48, "Bader": 0.46}, "atoms_Å": "Ni 0.000 0.000 0.000; C 0.507 -1.067 -1.335; O 0.829 -1.749 -2.184; C 1.219 0.931 0.909; O 1.996 1.522 1.488; C -1.726 0.136 0.427; O -2.825 0.228 0.696"}}, {"species": "CO", "spin_in_ωB97M-V": "singlet", "in_PBE0-D3(BJ)": {"bond_lengths_Å": {"C–O": [1.12]}, "atoms_Å": "C 0.000 0.000 0.000; O -1.112 0.001 -0.160"}}], "relaxed_again_in_plane_waves": {"method": "From the same search, relaxed in rev-vdW-DF2 with the spin held, and with vibrations by finite differences. Its entropy is harmonic, at 1 bar, with softer modes raised to 50 cm⁻¹.", "species": [{"species": "Ni(CO)4", "in_rev-vdW-DF2": {"spin": "singlet", "entropy_at_298_K_J_per_mol_K": 414, "wavenumbers_cm⁻¹_(imaginary_as_negative)": "58 58 73 74 74 283 284 284 401 457 457 457 476 477 477 477 477 2034 2034 2035 2103"}}]}, "notes_on_the_results": {"doubts": ["ωB97M-V's energy of Ni(CO)4 → Ni(CO)3 + CO is 29 kJ/mol below CCSD(T)'s 131 (both electronic), so the main value is unsure.", "Our DFT code warned of Ni(CO)4 in CCSD(T) (failed full ci check), so that method's value is less sure."]}, "run_times": ["search over shapes, conformers and spins, with the learned potential OrbMol-v2, 3 runs (2 to 9 atoms): 9 to 40 s each on 4 vCPUs (AMD EPYC, Intel Xeon).", "rev-vdW-DF2 relaxations and vibrations in plane waves, in our DFT code (9 atoms): 601 s on 8 vCPUs (AMD EPYC).", "single points in four functionals in plane waves, in our DFT code, 4 runs (2 to 9 atoms): 57 to 89 s each on 8 vCPUs (AMD EPYC).", "PBE0-D3(BJ) relaxations and vibrations, in our DFT code, 3 runs (2 to 9 atoms): 9 to 443 s each on 4 vCPUs (AMD EPYC).", "single points in four functionals, with PBE0's charges and bond orders, in our DFT code, 3 runs (2 to 9 atoms): 7 to 70 s each on 4 vCPUs (AMD EPYC).", "survey of the ways to fall apart, with the learned potential OrbMol-v2 (9 atoms): 39 s on 4 vCPUs (AMD EPYC).", "CCSD(T) in a triple-zeta basis, and MP2 in a quadruple-zeta one, in our DFT code (9 atoms): 96 s on 16 vCPUs (AMD EPYC).", "CCSD(T) in a triple-zeta basis, and MP2 in a quadruple-zeta one, in our DFT code (7 atoms): 75 s on 8 vCPUs (AMD EPYC).", "CCSD(T) in a triple-zeta basis, and MP2 in a quadruple-zeta one, in our DFT code (2 atoms): 4 s on 4 vCPUs (AMD EPYC)."]}